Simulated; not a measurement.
{"formula": "CsAlF4", "space_group": "P-62m", "property": "lattice thermal conductivity", "of": {"temperature_K": 600}, "method": {"name": "the phonons' Boltzmann equation with three-phonon, four-phonon and isotope scattering, and wave-like tunnelling between branches, on forces from r²SCAN", "program": "The DFT code, phono3py 4.13 and FourPhonon 1.3, with our own scripts for the force constants", "known_error": "In our tests near 300 K, some in PBEsol, crystals that were too anharmonic for this method or had imaginary modes came out at 0.3 to 4 times the measured value."}, "notes": ["Wavevectors q are in the reciprocal axes of the conventional cell.", "The remaining notes are on the crystal's structure and ground state.", "The gap of a halide in r²SCAN is typically 25 to 35% too narrow, by our tests."], "caution": "Some of these results are doubtful; see the notes after them.", "values": {"conductivity_W_per_m_K": null}, "structure": {"cell": {"a": 9.467, "c": 3.717}, "sites": [["Cs", "3f", 0.4305, 0, 0], ["Al", "3g", 0.7828, 0, 0.5], ["F", "3f", 0.7908, 0, 0], ["F", "3g", 0.1546, 0, 0.5], ["F", "6k", 0.1572, 0.7357, 0.5]], "relaxed_in": "r²SCAN", "starting_structure": "a measured one from the Crystallography Open Database"}, "ground_state": {"method": "r²SCAN", "program": "dft", "energy_above_hull_meV_per_atom": 0, "magnetic_order": "none"}, "notes_on_the_results": {"notes": ["The conductivity isn't settled, since at 600 K the calculated widths of its phonons are on average 9.6% of their frequencies, and we trust this perturbation theory only up to 8%. The fitted force constants give no imaginary phonon.", "The solution itself came to 1.15 W/(m K), as a mean over directions. That and the figures below may be far off, and count as no values. In our tests, crystals that were too anharmonic mostly came out at 0.4 to 0.9 times their measured conductivities, but CuI at 4 times. The force constants were fitted to the forces in 78 randomly displaced supercells, with Born charges found by perturbation theory with r²SCAN.", "By direction, the solution came to 0.52 W/(m K) in the plane of a and b, and 2.42 along c.", "The heat capacity is 2.44 MJ/(m³ K). In displacements as large as classical thermal motion's, the cubic forces are 24% of the harmonic ones. The strongest bonds set that figure, which says little of a loosely held atom. Over all the modes, most of which carry little heat, the phonons' widths are on average 9.6% of their frequencies. Four-phonon collisions make 19% of the scattering of those that carry the heat.", "Half of the heat is carried by phonons below 179 cm⁻¹, and nine tenths below 420, in a spectrum that reaches 728. Half is carried by free paths of over 1.4 nm, in modes that hold 5.8% of the heat capacity. Half is carried by phonons that are faster than 2.2 km/s, and half by those that live longer than 0.46 ps. These medians follow whichever modes still carry the heat, so more scattering can raise them. Those figures are of the mean over directions. In the worst one, half of the heat is carried by modes that hold 0.15% of the heat capacity, and the carriers' velocities have a median component that way of 1.7 km/s, and their lifetimes a median of 3.8 ps. In the best, those are 5.3%, 2.6 km/s and 0.40 ps.", "By frequency, in steps of 50 cm⁻¹ from zero, the shares of the heat are 26, 12, 9, 5, 6, 8, 14, 5, 6 and 4%, with 4% above 500. By branch, counted from the lowest at each wavevector, the first 6 carry 6, 8, 11, 3, 1 and 1%, and the other 48 together 70%.", "These are the 8 modes with the largest shares of the heat on this mesh of 375 wavevectors, each with its number of equivalent wavevectors, its frequency, speed and lifetime, and their joint share: branch 3 at q = (1/5, 0, 1/15), ×12, 40 cm⁻¹, 3.7 km/s, 2.8 ps, 3.6%; branch 3 at q = (1/5, 0, 0), ×6, 29 cm⁻¹, 3.1 km/s, 4.7 ps, 2.8%; branch 2 at q = (1/5, 0, 1/15), ×12, 26 cm⁻¹, 2.2 km/s, 5.2 ps, 2.5%; branch 3 at q = (0, 0, 1/15), ×2, 33 cm⁻¹, 4.9 km/s, 6.0 ps, 2.2%; branch 1 at q = (1/5, 0, 0), ×6, 17 cm⁻¹, 1.9 km/s, 9.2 ps, 2.1%; branch 2 at q = (1/5, 0, 0), ×6, 18 cm⁻¹, 2.1 km/s, 7.4 ps, 2.0%; branch 1 at q = (1/5, 0, 1/15), ×12, 21 cm⁻¹, 1.8 km/s, 6.1 ps, 1.9%; branch 36 at q = (1/5, 0, 1/15), ×12, 347 cm⁻¹, 6.5 km/s, 0.42 ps, 1.2%. The modes nearest Γ also stand for the longer waves that the mesh misses, so their shares, and those of the lowest frequencies, depend on the mesh. The four-phonon rates are sampled at random, so the lifetime and share of a mode that is scattered mostly that way can be far off.", "It would be 18% higher without four-phonon scattering, the same with one isotope of each element, and 1% lower by relaxation times, which treat every collision as resisting the flow. Tunnelling between modes gives 35% of it, or 0.40 W/(m K), which is left out of the shares of the heat above. Our own correction for the longest sound waves, which phono3py's mesh samples poorly, gives 4% of the conductivity. In grains of 100 nm, whose walls scatter every phonon, it is 1.12 W/(m K), or 97% as much. That includes 0.41 W/(m K) of tunnelling, which was calculated again with the walls' scattering added to the modes' widths. Of the heat in those grains, tunnelling aside, half is carried below 192 cm⁻¹ and nine tenths below 428, and the lowest three branches carry 22%. With tunnelling, the conductivity within such a grain is 0.50 W/(m K) along a, 0.50 along b and 2.37 along c. Tunnelling isn't calculated again for the mean values without four-phonon scattering and with one isotope of each element, but is held at 0.40 W/(m K).", "By the fitted force constants, the lowest optical mode at Γ is 51 cm⁻¹, moving the atoms mostly along c, with 99% of its kinetic energy on Cs; and the lowest mode of the waves that double the cell, at L, is 30 cm⁻¹, moving the atoms mostly perpendicular to c, with 88% of its kinetic energy on Cs and 12% on F. Under 40 cm⁻¹ the fit can be off by tens of cm⁻¹, and can hide a weak instability. A mode can be low because its atoms are heavy, so these shares needn't show which atom is held most loosely.", "At 600 K its phonons are strongly damped. Heat then also shifts their frequencies, which is left out, and can change the value by a third or more.", "A separate calculation of its harmonic spectrum, by frozen waves, found no imaginary mode at its own wavevectors."]}, "run_times": {"this_property": ["Drawing of randomly displaced supercells: 2 s on 4 vCPUs (Intel Xeon).", "r²SCAN single point, 82 runs: from 7 s (72 atoms, 4 k-points) to 22 s (90 atoms, 2×2×2 k-mesh) on 16 vCPUs (AMD EPYC), summing to 14 min.", "r²SCAN DFPT permittivity and Born charges with their ground state (18 atoms, 54 k-points, further k-points of its own for the field's response): 14 s on 16 vCPUs (AMD EPYC).", "phono3py and FourPhonon, phonon Boltzmann transport with three-phonon scattering and randomly sampled four-phonon processes, after a fit of force constants to given forces (18 atoms, 375 three-phonon q-points): 2.9 min on 16 vCPUs (Intel Xeon).", "Together these used 4.5 vCPU-hours."]}}